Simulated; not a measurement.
{"formula": "MnGaBrCl4", "space_group": "C2/m", "property": "effective masses", "method": {"name": "r²SCAN+U+rVV10 without spin–orbit coupling or phonons, as the bare bands' conductivity masses, averaged over each edge's carriers at 300 K", "program": "The DFT code and BoltzTraP2 26.3.1"}, "notes": ["A carrier's mass is the harmonic mean over directions.", "The distance to the next band is the least at one k-point, among the states within 0.1 eV of the edge.", "The moments are held in their order, which a real crystal may have lost at 300 K. Another order, even of nearly the same energy, can halve or double a heavy mass.", "These masses can depend strongly on the U, and with the same U two codes differed by a quarter in one of our tests. Real carriers in such a crystal may hop as small polarons, which are left out.", "Coordinates of k are in the reciprocal axes of the conventional cell.", "The remaining notes are on the crystal's structure and ground state.", "In our tests on five chlorides and bromides, the gap in r²SCAN with a U was up to 1.5 eV too narrow.", "r²SCAN+U+rVV10 can choose the wrong magnetic order, or give one to a crystal that really has none."], "caution": "Some of these results are doubtful; see the notes after them.", "values": {"electron_mass_mₑ": 0.61, "electron_masses_by_direction_mₑ": {"at 5° from the normal to the ab plane": 0.48, "along b": 0.56, "at 5° from a": 0.94}, "electron_mass_within_layers_mₑ": 0.52, "electron_density_of_states_mass_mₑ": 0.6, "effective_density_of_conduction_states_at_300_K_per_cm3": 1.2e+19, "conduction_bottom_at": "Γ", "distance_to_the_next_conduction_band_of_its_spin_eV": 0.21, "hole_mass_mₑ": 10, "hole_masses_by_direction_mₑ": {"at 17° from the normal to the ab plane": 6.9, "along b": 8.3, "at 17° from a": 34}, "hole_mass_within_layers_mₑ": 7.6, "hole_density_of_states_mass_mₑ": 14, "effective_density_of_valence_states_at_300_K_per_cm3": 1.3e+21, "valence_top_at": "zone-boundary point k = (0.5, 0.5, 0)", "distance_to_the_next_valence_band_of_its_spin_eV": 0.18}, "structure": {"cell": {"a": 12.105, "b": 7.089, "c": 10.352, "beta": 116.9}, "sites": [["Mn", "4i", 0.0418, 0, 0.1837], ["Ga", "4i", 0.3879, 0, 0.6503], ["Br", "4i", 0.1674, 0, 0.0458], ["Cl", "4i", 0.301, 0, 0.7885], ["Cl", "4i", 0.2733, 0, 0.4158], ["Cl", "8j", -0.0154, 0.2557, 0.3045]], "relaxed_in": "r²SCAN+U+rVV10 (U = 1.7 eV on Mn)", "starting_structure": "a calculated one from the Alexandria database"}, "ground_state": {"method": "r²SCAN+U+rVV10", "program": "dft", "energy_above_hull_meV_per_atom": 54, "magnetic_order": "antiferromagnetic"}, "notes_on_the_results": {"notes": ["The remaining notes are on the crystal's structure and ground state.", "The crystal's relaxation moved far from the starting structure."], "on_the_method": {"known_error": "We have no test on magnets or on bands as narrow as its holes', whose masses depend strongly on the functional and the U, and whose real carriers often hop as small polarons."}}, "run_times": {"this_property": ["r²SCAN+U+rVV10 single point with band energies, 6 runs (14 atoms, 96 k-points, spin-polarised): from 34 s (bands at 128 k-points) to 4.3 min (bands at 284 k-points) on 16 vCPUs, summing to 10 min.", "BoltzTraP2, band interpolation and Boltzmann transport (14 atoms, 10 bands, 416 irreducible k-points): 7 s on 4 vCPUs (AMD EPYC).", "Together these used 2.8 vCPU-hours."]}}